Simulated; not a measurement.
{"formula": "HfTa4Ru5", "space_group": "P4/mmm", "property": "Bader charges", "method": {"name": "r²SCAN, with Bader's analysis of the density", "program": "our DFT code", "known_error": "In our tests on over 100 crystals, our DFT code's and VASP's mean charges of an element differed by 0.01 e in the median, and by about 0.3 e at most, in perchlorates, where our DFT code's match a calculation with all the electrons."}, "notes": ["Sites are numbered by element in the order of the structure's list, and are given only where an element's atoms differ by 0.05 e or more.", "A Bader charge is not an oxidation state: in a salt it's usually smaller, and in an alloy it also counts how the atoms share the space.", "Our own script averages the atoms' charges, and gives any maximum of the density on a bond between two like atoms of a non-metal or metalloid to those atoms.", "Electrons between the atoms, as in an electride, count as an atom's unless the density has a maximum there.", "The values leave out spin–orbit coupling."], "caution": "The crystal's structure or ground state is in some doubt; see the notes after the results.", "structure": {"cell": {"a": 3.086, "c": 16.758}, "sites": [["Hf", "1a", 0, 0, 0], ["Ta", "2g", 0, 0, 0.2005], ["Ta", "2g", 0, 0, 0.4002], ["Ru", "1d", 0.5, 0.5, 0.5], ["Ru", "2h", 0.5, 0.5, 0.106], ["Ru", "2h", 0.5, 0.5, 0.3003]], "relaxed_in": "r²SCAN", "starting_structure": "a calculated one from the Alexandria database"}, "values": {"mean_charges_e": {"Hf": 1.51, "Ta": 1.21, "Ru": -1.27}, "charges_of_unlike_sites_e": {"Ru1": -1.19, "Ru2": -1.38, "Ru3": -1.21}, "mean_basin_volumes_Å3": {"Hf": 12.9, "Ta": 13.5, "Ru": 18.5}}, "ground_state": {"method": "r²SCAN", "program": "our DFT code", "energy_above_hull_meV_per_atom": 75, "magnetic_order": "ferrimagnetic"}, "notes_on_the_results": {"notes": ["The remaining notes are on the crystal's structure and ground state.", "DFT often gives a metal weak moments that the real one lacks, so this one's may not be real."]}, "run_times": {"this_property": ["Our DFT code, r²SCAN single point with Bader charges (20 atoms, 288 k-points, spin-polarised): 85 s on 16 vCPUs (AMD EPYC)."]}}